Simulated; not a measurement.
{"formula": "Tc", "space_group": "P6_3/mmc", "property": "the elastic constants, and the bulk, shear and Young's moduli", "method": {"name": "small strains, starting from the crystal as relaxed in OFR2", "program": "VASP 6.6.1", "run_in": "OFR2", "as_run": ["VASP strained the relaxed crystal, in OFR2."], "in_general": "The cell is strained slightly along each independent direction, its atoms are relaxed, and the elastic constants are read from the stresses, in the ground state's own method and magnetic order. The moduli are Hill's means for a dense polycrystal at 0 K. They say how a perfect crystal gives at first, and nothing of when it yields or breaks. Our DFT code, VASP or ABINIT gives the forces and stresses, and our own scripts fit the constants to them. Outside our DFT code they also relax the atoms, and they correct VASP's stress for its cutoff."}, "notes": ["VASP strained the relaxed crystal, in OFR2."], "values": {"bulk_modulus_in_GPa": 322, "shear_modulus_in_GPa": 140, "Young's_modulus_in_GPa": 367}, "structure": {"cell": {"a": 2.728, "c": 4.368}, "sites": [["Tc", "2c", "1/3", "2/3", 0.25]], "relaxed_in": "OFR2", "starting_structure": "a measured one from the Crystallography Open Database"}, "notes_on_the_results": {"notes": ["Elastic constants in GPa (atoms relaxed under strains of about 2%, x along a and y in the plane of a and b): C₁₁ = 518, C₁₂ = 251, C₁₃ = 195, C₃₃ = 581, C₄₄ = 126.", "A polycrystal, by Hill's mean: bulk modulus 322 GPa, shear modulus 140 GPa, Young's modulus 367 GPa, Poisson's ratio 0.31."]}, "run_times": {"this_calculation": ["The learned potential PET-OMat, finite-difference Hessian to precondition DFT's relaxation, 4 runs (2 atoms): 1 to 11 s each on 4 vCPUs (AMD EPYC), summing to 23 s.", "VASP, OFR2 relaxation in a fixed cell for the elastic constants, 2 runs (2 atoms, 17,100 k-points, 1 step): 88 s to 1.9 min each on 16 vCPUs (AMD EPYC).", "VASP, OFR2 relaxation in a fixed cell for the elastic constants, 2 runs (2 atoms, 17,100 k-points, 9 steps): 33 to 35 min each on 32 vCPUs (AMD EPYC).", "Together these used 37 vCPU-hours."]}}